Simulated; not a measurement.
{"formula": "Ca2Au3Zn", "space_group": "Pmm2", "property": "electric field gradients and quadrupole couplings", "method": {"name": "r²SCAN", "program": "dft", "known_error": "These runs use's own PAW data, which differ from the ground state's."}, "notes": ["The gradients are for atoms at rest. Vzz is the tensor's principal value of largest size. A coupling is the size of eQVzz/h, for the isotope's tabulated quadrupole moment Q (Stone, IAEA, INDC(NDS)-0833, 2021). A site's number counts its element's sites in the structure's order.", "Spin–orbit coupling is left out, which can move the gradients at and beside Au. In our tests it moved some heavy elements' by next to nothing, and Bi's in Bi₂Se₃ by over half."], "caution": "Some of these results are doubtful; see the notes after them.", "values": {"sites": {"Ca1": {"Vzz_1e21_V_per_m2": -0.76, "asymmetry": 0.05, "isotope": "43Ca", "quadrupole_coupling_size_MHz": 0.751, "highest_NQR_line_MHz": 0.161}, "Ca2": {"Vzz_1e21_V_per_m2": 0.83, "asymmetry": 0.57, "isotope": "43Ca", "quadrupole_coupling_size_MHz": 0.822, "highest_NQR_line_MHz": 0.17}, "Au1": {"Vzz_1e21_V_per_m2": 25.9, "asymmetry": 0.29, "Vzz_axis": "along a", "isotope": "197Au", "quadrupole_coupling_size_MHz": 342, "highest_NQR_line_MHz": 174}, "Au2": {"Vzz_1e21_V_per_m2": 24.6, "asymmetry": 0.07, "Vzz_axis": "along a", "isotope": "197Au", "quadrupole_coupling_size_MHz": 325, "highest_NQR_line_MHz": 163}, "Au3": {"Vzz_1e21_V_per_m2": 23.5, "asymmetry": 0.26, "Vzz_axis": "along a", "isotope": "197Au", "quadrupole_coupling_size_MHz": 311, "highest_NQR_line_MHz": 157}, "Zn": {"Vzz_1e21_V_per_m2": 8.96, "asymmetry": 0.09, "isotope": "67Zn", "quadrupole_coupling_size_MHz": 26.4, "highest_NQR_line_MHz": 7.91}}}, "structure": {"cell": {"a": 3.685, "b": 4.536, "c": 8.017}, "sites": [["Ca", "1a", 0, 0, 0], ["Ca", "1b", 0, 0.5, 0.4774], ["Au", "1c", 0.5, 0, 0.3307], ["Au", "1c", 0.5, 0, 0.674], ["Au", "1d", 0.5, 0.5, 0.1326], ["Zn", "1d", 0.5, 0.5, 0.8152]], "relaxed_in": "r²SCAN", "starting_structure": "a calculated one from the Alexandria database"}, "ground_state": {"method": "r²SCAN", "program": "dft", "energy_above_hull_meV_per_atom": 23, "magnetic_order": "none"}, "notes_on_the_results": {"notes": ["By Löwdin's projections in the DFT code, Au1's d orbitals hold 9.74 electrons, and dxy + dx²−y² − (dxz + dyz)/2 − dz² is −0.03, with z along the axis of Vzz; Au2's d orbitals hold 9.75 electrons, and dxy + dx²−y² − (dxz + dyz)/2 − dz² is −0.04, with z along the axis of Vzz; Au3's d orbitals hold 9.74 electrons, and dxy + dx²−y² − (dxz + dyz)/2 − dz² is −0.03, with z along the axis of Vzz. These counts move charge from anions to cations, so they compare only between sites with like neighbours, and to about 0.03 electron. A positive imbalance makes Vzz more positive, but uneven p orbitals, which aren't counted, often outweigh it.", "The gradient at Au1, Au2 and Au3 is less sure than the known error says. Those of linear gold(I) were 11 to 38% too small, and those of square-planar gold(III) up to 1.9 mm/s off, most of all where the measured one is near zero.", "At Ca1, Ca2 and Zn, a coarser mesh of k-points may change the gradient by up to a quarter, or by 0.04 × 10²¹ V/m² where it is small.", "The remaining notes are on the crystal's structure and ground state.", "The crystal lies 23 meV per atom above another structure of this formula, one from OQMD in space group Cm."]}, "run_times": {"this_property": ["r²SCAN single point with electric field gradients (6 atoms, 2,912 k-points): 95 s on 4 vCPUs (Intel Xeon).", "r²SCAN single point with electric field gradients on a coarser k-mesh as a check (6 atoms, 1,404 k-points): 78 s on 4 vCPUs (Intel Xeon).", "r²SCAN single point (6 atoms, 660 k-points): 71 s on 4 vCPUs (Intel Xeon).", "Together these used 16 vCPU-minutes."]}}